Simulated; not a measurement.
{"formula": "Zn3SeS2", "space_group": "Cc", "property": "Bader charges", "method": {"name": "r²SCAN, with Bader's analysis of the density", "program": "our DFT code", "known_error": "In our tests on over 100 crystals, our DFT code's and VASP's mean charges of an element differed by 0.01 e in the median, and by about 0.3 e at most, in perchlorates, where our DFT code's match a calculation with all the electrons."}, "notes": ["A Bader charge is not an oxidation state: in a salt it's usually smaller, and in an alloy it also counts how the atoms share the space.", "Our own script averages the atoms' charges, and gives any maximum of the density on a bond between two like atoms of a non-metal or metalloid to those atoms.", "The remaining notes are on the crystal's structure and ground state.", "The gap in r²SCAN is typically 20 to 30% too narrow, by our tests."], "structure": {"cell": {"a": 6.712, "b": 11.63, "c": 6.71, "beta": 109.46}, "sites": [["Zn", "4a", 0, 0.0828, 0], ["Zn", "4a", 0.0152, 0.2437, 0.5009], ["Zn", "4a", 0.0183, 0.4102, 0.0132], ["Se", "4a", 0.386, 0.0848, 0.1288], ["S", "4a", 0.3857, 0.2524, 0.6301], ["S", "4a", 0.3865, 0.417, 0.1297]], "relaxed_in": "r²SCAN", "starting_structure": "a calculated one from the Alexandria database"}, "values": {"mean_charges_e": {"Zn": 0.92, "Se": -0.84, "S": -0.96}, "mean_basin_volumes_Å3": {"Zn": 13.6, "Se": 29.8, "S": 26.4}}, "ground_state": {"method": "r²SCAN", "program": "our DFT code", "energy_above_hull_meV_per_atom": 6, "magnetic_order": "none"}, "run_times": {"this_property": ["Our DFT code, r²SCAN single point with Bader charges (12 atoms, 180 k-points): 31 s on 4 vCPUs (AMD EPYC)."]}}